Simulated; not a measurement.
{"formula": "LaPtInGa2", "space_group": "P4/nmm", "property": "optical response and colour of a metal", "method": {"name": "r²SCAN", "program": "dft", "known_error": "In our tests on 21 metals, its reflectance near 633 nm missed the measured one by 4 percentage points in the median, but by 19 to 28 in copper, TiN and AuAl₂, and in an earlier test by 38 in VN."}, "notes": ["The spectrum is that of independent particles, without local fields or spin–orbit coupling. The free electrons' damping isn't calculated, but taken as 0.1 eV. The transitions between bands are smeared by 0.1 eV, and their lifetimes, which would smooth peaks and dips, are left out.", "A reflectance is a flat surface's at normal incidence, and the colour is that of its mirror reflection in daylight. They and ε are means over polarisations. The film is free-standing and has that mean ε, and the sunlight is AM1.5G. The sphere is far smaller than the wavelength, and a value for a range is a mean over photon energy.", "r²SCAN misplaces the f levels of La, so the transitions from or to them are unreliable.", "The lowest plasmon is taken as the first energy at which ε₁ rises through zero with an ε₂ under 2, or under 5 if that zero is sharp. The strongest peak of energy loss can lie far higher. Over 8 eV ε₁ often grazes zero, so the plasmon can be many eV wide, and another zero could have counted. Its energy hasn't been tested against measurement."], "structure": {"origin_choice": 2, "cell": {"a": 4.44, "c": 10.937}, "sites": [["La", "2c", 0.25, 0.25, 0.2741], ["Pt", "2c", 0.25, 0.25, 0.6147], ["In", "2a", 0.75, 0.25, 0], ["Ga", "2b", 0.75, 0.25, 0.5], ["Ga", "2c", 0.25, 0.25, 0.8366]], "relaxed_in": "r²SCAN", "starting_structure": "a guess, made by putting other elements into another crystal's structure, and relaxing or resizing it with learned potentials"}, "values": {"unscreened_plasma_energy_of_free_electrons_eV": 4.71, "least_unscreened_plasma_energy_over_polarisations_eV": 2.87, "polarisation_of_plasmon_and_onset": "across c", "lowest_plasmon_eV": 12.99, "interband_onset_eV": null, "reflectance_percent": {"450 nm": 56, "550 nm": 60, "633 nm": 61, "650 nm": 61}, "permittivity_at_633_nm": {"ε1": -3.7, "ε2": 27}, "interband_ε2": {"0.5 eV": 47, "0.75 eV": 31, "1 eV": 24, "1.25 eV": 22, "1.5 eV": 31, "2 eV": 26, "3 eV": 14, "5 eV": 7.6}, "plasmonic_quality_−ε1/ε2_at_633_nm": 0.14, "colour_CIELAB": {"L*": 81, "a*": 1, "b*": 4, "C*": 4}, "sunlight_absorbed_by_an_opaque_piece_percent": 39, "daylight_through_a_10_nm_film_percent": 20, "width_of_hyperbolic_range_eV": 0.0, "absorption_of_a_small_sphere_in_water_um2_per_um3": {"400 to 700 nm": 15, "700 to 1350 nm": 5.0}, "mean_interband_ε2_from_800_to_2500_nm": 29}, "ground_state": {"method": "r²SCAN", "program": "dft", "energy_above_hull_meV_per_atom": 0, "magnetic_order": "none"}, "notes_on_the_results": {"notes": ["The free electrons' plasma energy is 4.71 eV (5.4 across c and 2.9 along c). The plasmon is given for light polarised across c, where the crystal conducts best. That polarisation's ε₁ first rises through zero at 1.19 eV, but with an ε₂ of 18 that is too damped to count as a plasmon. The lowest zero that is sharp, or has little loss, is the plasmon at 12.99 eV.", "Up to 8 eV, the mean ε₂ of the transitions between bands has a local peak of 31 at 1.5 eV. For light polarised across c, the ε₂ of the transitions between bands is already over 1 at 0.3 eV, the lowest energy that is looked at, so no onset is given. A clear window, in which it stays under 1 just above the plasmon, is looked for only where the plasmon lies under 5 eV.", "At 633 nm, depending on the polarisation, it reflects 62% across c and 60% along c, a contrast of 2 points.", "The absorption of a small sphere of it in water has no strong, clear peak between 0.5 and 5 eV, but rises to 67 μm² per μm³ by 5 eV. The sphere's plasmon needs ε₁ near −3.5 and a small ε₂.", "From 0.85 eV to 1.18 eV, ε₁ is negative for one polarisation and positive for another, and that is the widest of several such stretches. But to count as hyperbolic it has to be larger in size than ε₂ in both, and no such range is 0.05 eV wide. Within that stretch it comes nearest at 1.00 eV, where ε is −12 + 21i across c and 7.3 + 35i along c."]}, "run_times": {"this_property": ["r²SCAN single point with independent-particle optics (10 atoms, 294 k-points, 147-point k-mesh for the optics, 166 bands, k·p interpolation between the k-points): 1.7 min on 4 vCPUs (AMD EPYC)."]}}